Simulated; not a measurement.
{"formula": "K2AgNbS4", "space_group": "Fddd", "property": "dielectric response", "method": {"name": "r²SCAN perturbation theory for the field, and r²SCAN+rVV10 finite displacements for the vibrations, at 0 K", "program": "dft"}, "notes": ["The indices and the reflectance, at normal incidence, hold well below the gap and above the vibrations, and the polarisability is by Clausius and Mossotti's relation. A single permittivity is a mean over directions, and the single index and the reflectance follow from the mean electronic permittivity. The principal indices are listed lowest first, and the birefringence is their spread.", "Tensors have x along a and y in the plane of a and b, and a Born tensor is that of the atom at its site's listed position, with a row for each direction of the field.", "The listed frequencies are harmonic, at Γ and transverse, with each degenerate set given once, and a negative one is imaginary. Stability away from Γ wasn't calculated.", "The remaining notes are on the crystal's structure and ground state.", "r²SCAN+rVV10 puts Cu's and Ag's filled d levels too high, so such a compound's gap is typically 0.6 to 1.1 eV too narrow, and can close."], "values": {"static_permittivity": null, "electronic_permittivity": 4.23, "ionic_permittivity": null, "refractive_index": 2.06, "principal_refractive_indices": [1.935, 1.991, 2.235], "birefringence": 0.3, "reflectance_below_the_gap": 0.12, "electronic_polarisability_Å3_per_formula_unit": 26.7, "static_permittivity_tensor": null, "electronic_permittivity_tensor": [[5.0, 0, 0], [0, 3.96, 0], [0, 0, 3.74]], "born_charges_e": [{"site": "K", "mean": 1.24, "tensor": [[1.15, 0.02, 0], [0.08, 1.32, 0], [0, 0, 1.24]]}, {"site": "Ag", "mean": 0.37, "tensor": [[0.21, 0, 0], [0, 0.45, 0], [0, 0, 0.47]]}, {"site": "Nb", "mean": 2.49, "tensor": [[3.7, 0, 0], [0, 2.11, 0], [0, 0, 1.65]]}, {"site": "S", "mean": -1.33, "tensor": [[-1.55, 0.85, -0.7], [0.42, -1.3, 0.71], [-0.28, 0.59, -1.15]]}], "infrared_active_frequencies_cm-1": [55, 57, 61, 73, 75, 105, 112, 115, 156, 160, 161, 193, 200, 250, 418, 426, 431], "permittivity_that_each_adds": null, "other_optical_frequencies_cm-1": [-22, 30, 38, 41, 51, 80, 91, 96, 109, 110, 116, 120, 122, 158, 161, 170, 176, 176, 196, 204, 246, 247, 251, 417, 421, 427, 438, 449], "highest_polar_longitudinal_frequency_cm-1": 448}, "structure": {"origin_choice": 2, "cell": {"a": 5.889, "b": 13.079, "c": 22.374}, "sites": [["K", "16g", 0.125, 0.125, 0.4434], ["Ag", "8a", 0.125, 0.125, 0.125], ["Nb", "8b", 0.125, 0.125, 0.625], ["S", "32h", 0.0904, 0.2701, 0.9343]], "relaxed_in": "r²SCAN+rVV10", "starting_structure": "a measured one from the Crystallography Open Database"}, "ground_state": {"method": "r²SCAN+rVV10", "program": "dft", "energy_above_hull_meV_per_atom": 0, "magnetic_order": "none"}, "notes_on_the_results": {"notes": ["The static permittivity is too unsure to count as a result. A vibration at Γ is imaginary, at 22i cm⁻¹, so in r²SCAN+rVV10 the crystal would distort, unless zero-point motion or heat holds it. The ions' response holds only at a minimum. Moving the atoms along the vibration at 22i cm⁻¹ would lower the space group to C2/c. As calculated, the static permittivity would be 9.06 along a, 7.16 along b and 5.94 along c, with a mean of 7.39.", "The lowest optical vibration's kinetic energy is 50% K and 42% S, and the highest one's 68% S and 32% Nb.", "The structure's symmetry forbids piezoelectricity."], "on_the_method": {"known_error": "In our tests against measurements, in r²SCAN, electronic permittivities under 5, in transition metals' compounds, were typically 10% off (4 crystals)."}}, "run_times": {"this_property": ["r²SCAN+rVV10 finite-difference Γ-point phonons with their ground state (16 atoms, 48 k-points): 1.9 min on 16 vCPUs (Intel Xeon).", "r²SCAN DFPT permittivity and Born charges with their ground state (16 atoms, 48 k-points, further k-points of its own for the field's response): 16 s on 16 vCPUs (AMD EPYC).", "Together these used 35 vCPU-minutes."]}}